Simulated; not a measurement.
{"formula": "Ca5(PO4)3F", "space_group": "P6_3/m", "property": "lattice thermal conductivity", "of": {"temperature_K": 300}, "method": {"name": "the phonons' Boltzmann equation with three-phonon, four-phonon and isotope scattering, and wave-like tunnelling between branches, on forces from r²SCAN", "program": "The DFT code, and phono3py 4.13, with our own scripts for the force constants, the four-phonon rates and the isotopes' scattering", "known_error": "In our test of r²SCAN near 300 K on 7 crystals with such strongly damped phonons, it was typically a factor of 1.4 from the measured value, and mostly too low. Our first tests had four-phonon rates from the quartic constants alone. With this record's method, on r²SCAN's or r²SCAN+rVV10's forces from the DFT code, 68 crystals' conductivities near 300 K lay a median of 12% above their measured values, and missed them by a factor of 1.3 on average. Most of those have no molecular ion."}, "notes": ["The conductivity is a mean over directions, for the perfect lattice as it is at 0 K, whether or not that survives to this temperature.", "The force constants were fitted to the forces in 34 randomly displaced supercells, with Born charges found by perturbation theory with r²SCAN.", "The strongest bonds set the cubic forces' share, which says little of a loosely held atom.", "The carriers' medians are weighted by the heat that each mode carries, and that of the free path needn't be the product of the other two. These medians follow whichever modes still carry the heat, so more scattering can raise them.", "Branches are counted from the lowest at each wavevector.", "The phonons' mesh has 125 wavevectors, and a listed mode's share of the heat is that of all its equivalent wavevectors together. The modes nearest Γ also stand for the longer waves that the mesh misses, so their shares, and those of the lowest frequencies, depend on the mesh.", "Tunnelling between branches is in the conductivity, and is left out of the shares of the heat and of the medians.", "The grains' walls are taken to scatter every phonon. The values by axis within one grain have the bulk crystal's tunnelling.", "An element's sites are numbered in the order in which the structure lists them.", "Wavevectors q are in the reciprocal axes of the conventional cell.", "The remaining notes are on the crystal's structure and ground state.", "The gap in r²SCAN is typically 20 to 30% too narrow, by our tests."], "caution": "Some of these results are doubtful; see the notes after them.", "structure": {"cell": {"a": 9.365, "c": 6.869}, "sites": [["Ca", "4f", "1/3", "2/3", 0.0009], ["Ca", "6h", 0.0053, 0.2478, 0.25], ["P", "6h", 0.3986, 0.3686, 0.25], ["O", "6h", 0.1576, 0.6727, 0.25], ["O", "6h", 0.5333, 0.1225, 0.25], ["O", "12i", 0.0856, 0.3415, 0.5696], ["F", "2a", 0, 0, 0.25]], "relaxed_in": "r²SCAN", "starting_structure": "a measured one from the Crystallography Open Database"}, "values": {"conductivity_W_per_m_K": 1.6, "conductivity_by_axis_W_per_m_K": {"a": 1.6, "b": 1.6, "c": 1.7}, "isotopically_pure_conductivity_W_per_m_K": 1.6, "conductivity_in_100_nm_grains_W_per_m_K": 1.5, "conductivity_by_axis_within_one_100_nm_grain_W_per_m_K": {"a": 1.4, "b": 1.4, "c": 1.6}, "frequency_below_which_heat_is_carried_in_100_nm_grains_cm-1": {"50%": 73, "90%": 253}, "percent_of_heat_by_the_lowest_three_branches_in_100_nm_grains": 33, "lattice_thermal_diffusivity_mm2_per_s": 0.68, "isochoric_heat_capacity_MJ_per_m3_K": 2.34, "heat_carriers": {"median_free_path_nm": 6.1, "median_speed_km_per_s": 3.6, "median_lifetime_ps": 1.6, "percent_of_heat_capacity_that_carries_half_the_heat": 0.47}, "frequency_below_which_heat_is_carried_cm-1": {"50%": 72, "90%": 225}, "percent_of_heat_by_frequency_cm-1": {"0 to 50": 22, "50 to 100": 48, "100 to 150": 11, "150 to 200": 8, "200 to 250": 3, "250 to 300": 2, "300 to 350": 2, "over 350": 4}, "percent_of_heat_by_branch": {"1": 5, "2": 27, "3": 3, "4": 4, "5": 24, "6": 6, "7 to 126": 32}, "modes_that_carry_the_most_heat": [{"branch": 5, "at": "q = (1/5, 0, 0)", "equivalent_wavevectors": 6, "frequency_cm-1": 56, "speed_km_per_s": 6.5, "lifetime_ps": 5.6, "percent_of_heat": 15.5}, {"branch": 2, "at": "q = (1/5, 0, 0)", "equivalent_wavevectors": 6, "frequency_cm-1": 33, "speed_km_per_s": 3.9, "lifetime_ps": 13, "percent_of_heat": 12.5}, {"branch": 5, "at": "q = (0, 0, 1/5)", "equivalent_wavevectors": 2, "frequency_cm-1": 73, "speed_km_per_s": 6.8, "lifetime_ps": 5.5, "percent_of_heat": 7.7}, {"branch": 2, "at": "q = (1/5, 0, 1/5)", "equivalent_wavevectors": 12, "frequency_cm-1": 49, "speed_km_per_s": 3.7, "lifetime_ps": 2.6, "percent_of_heat": 4.6}, {"branch": 6, "at": "q = (1/5, 0, 1/5)", "equivalent_wavevectors": 12, "frequency_cm-1": 89, "speed_km_per_s": 4.6, "lifetime_ps": 1.4, "percent_of_heat": 4.0}, {"branch": 2, "at": "q = (1/5, 1/5, 0)", "equivalent_wavevectors": 6, "frequency_cm-1": 56, "speed_km_per_s": 3.7, "lifetime_ps": 4.7, "percent_of_heat": 3.4}, {"branch": 1, "at": "q = (1/5, 0, 1/5)", "equivalent_wavevectors": 12, "frequency_cm-1": 47, "speed_km_per_s": 3.5, "lifetime_ps": 1.6, "percent_of_heat": 2.6}, {"branch": 2, "at": "q = (2/5, 0, 0)", "equivalent_wavevectors": 6, "frequency_cm-1": 62, "speed_km_per_s": 3.1, "lifetime_ps": 4.0, "percent_of_heat": 2.0}], "heat_capacity_weighted_anharmonic_linewidth_percent_of_frequency": 4.6, "cubic_forces_at_classical_thermal_displacements_percent_of_harmonic": 14, "four_phonon_percent_of_heat_carrying_phonons_scattering": 13, "tunnelling_percent_of_conductivity": 41}, "measured": ["The measured thermal conductivity of the lattice is 2 W/(m K), a typical value, at room temperature, by stationary heat flow, on undoped and neodymium-doped single crystals (Hopkins et al., Technical Report AFAL-TR-70-249, 1970).", "Defects scatter too, so a real sample's value tends to lie below a perfect crystal's.", "Measured: thermal conductivity 2.4 W/(m K) (hexagonal, single crystal).", "Measured: thermal conductivity 2 W/(m K) (fluorapatite).", "Measured: thermal conductivity 2.1 W/(m K) (along c).", "Measured: thermal conductivity 2 W/(m K) (single crystal, along c)."], "ground_state": {"method": "r²SCAN", "program": "dft", "energy_above_hull_meV_per_atom": 0, "magnetic_order": "none"}, "notes_on_the_results": {"notes": ["The isotopes' scattering is by Tamura's formula, with each atom's density of modes from our own sum over 7,936 wavevectors, in place of phono3py's widths.", "The four-phonon rates are our own sum of the golden rule. Beside the quartic constants, their amplitude has the cubic ones in second order, which cancel much of the quartic term where stiff bonds swing.", "Resonances, which the three-phonon rates already count, are subtracted from the four-phonon ones, and a rate that then falls below zero is set to zero.", "The conductivity would be 10% higher without four-phonon scattering, and 1% lower in the relaxation-time approximation.", "Our own correction for the longest sound waves, which phono3py's mesh samples poorly, gives 11% of the conductivity.", "Tunnelling isn't calculated again for the mean values without four-phonon scattering, with one isotope of each element and in grains, but is held at 0.66 W/(m K).", "By the fitted force constants, the lowest optical mode at Γ is 35 cm⁻¹, with 65% of its kinetic energy on O (43% on O3 and 16% on O2) and 31% on Ca (27% on Ca1); and the lowest mode of the waves that double the cell, at M, is 37 cm⁻¹, with 55% of its kinetic energy on O (42% on O3), 23% on F and 20% on Ca (13% on Ca1). Under 40 cm⁻¹ the fit can be off by tens of cm⁻¹, and can hide a weak instability.", "At 300 K its phonons are strongly damped. Heat then also shifts their frequencies, which is left out, and can change the value by a third or more.", "A separate calculation of its harmonic spectrum, by frozen waves, found no imaginary mode at its own wavevectors."]}, "run_times": {"this_property": ["Drawing of randomly displaced supercells: 3 s on 4 vCPUs (Intel Xeon).", "r²SCAN single point, 38 runs: from 17 s (168 atoms, 2 k-points) to 55 s (210 atoms, 4 k-points) on 16 vCPUs, summing to 19 min.", "r²SCAN DFPT permittivity and Born charges with their ground state (42 atoms, 36 k-points, further k-points of its own for the field's response): 40 s on 16 vCPUs (AMD EPYC).", "phono3py and our own script, phonon Boltzmann transport with three-phonon scattering and randomly sampled four-phonon processes, after a fit of force constants to given forces (42 atoms, 125 three-phonon q-points): 11 min on 16 vCPUs (AMD EPYC).", "Together these used 8.2 vCPU-hours."]}}